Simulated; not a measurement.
{"formula": "Na3Sc2V3O12", "space_group": "Ia-3d", "property": "relaxed structure and formation energy", "method": {"name": "r²SCAN", "program": "dft", "known_error": "On oxides and halides in our tests, it missed measured formation enthalpies by 0.07 eV per atom and volumes by 1% on average. Its competing phases and elements may have used any of our builds. Put on one zero, their energies agreed within 0.13 meV per atom in nine of ten, but about one magnetic run in fifty ended in another state."}, "notes": ["A learned potential took the relaxation's first steps, and DFT finished it. No distortion of lower symmetry was looked for, except any that an order of spins or orbitals brings, so the crystal may be unstable against one.", "The hull is built from a list of measured and predicted phases of these elements, in the same method. Most of those were relaxed by a learned potential and then loosely by DFT, which in a few left the potential's cell as it was.", "In our tests the cohesive energies of 22 transition metals missed by 0.4 eV per atom on average, and a compound carries its elements' errors in proportion.", "The formation energy is relative to bcc Na, hcp Sc (ferromagnetic in r²SCAN, unlike the real metal; the moments lower that metal by about 40 meV per Sc atom), bcc V and O₂ molecules.", "Our list of phases has no other structure of this formula, so none was compared.", "In a chromate or an alkali metal's vanadate, the gap in r²SCAN can be too wide, as four were by 15 to 23% in our tests."], "values": {"formation_energy_eV_per_atom": -2.888, "energy_above_hull_meV_per_atom": 0, "cohesive_energy_eV_per_atom": 5.86, "band_gap_eV": 3.6, "gap_is_direct": true, "least_direct_gap_eV": 3.6, "density_g_per_cm3": 3.37, "volume_Å3_per_atom": 12.42, "magnetic_order": "none", "dimensions_of_bonding": 3, "is_polar": false, "nearest_neighbours_Å": {"V–O": 1.71, "Sc–O": 2.1, "Na–O": 2.49}, "neighbours": {"Na": "8 O (4 at 2.49 and 4 at 2.61 Å)", "Sc": "6 O at 2.10 Å [ScO₆ octahedron]", "V": "4 O at 1.71 Å [VO₄ tetrahedron, angles 104 to 112°]", "O": "1 V at 1.71 Å, 1 Sc at 2.10 Å (V–O–Sc 134°) and 2 Na at 2.49 and 2.61 Å"}, "shortest_distances_of_other_pairs_Å": {"Na–V": 3.14, "Na–Sc": 3.51, "Sc–V": 3.51, "Na–Na": 3.85, "V–V": 3.85}, "lowest_mixture_of_other_formulas": [{"formula": "NaScV2O7", "space_group": "C2", "share_of_atoms": 0.55, "formation_energy_eV_per_atom": -2.862, "structure_is_from": "OQMD"}, {"formula": "Na4V2O7", "space_group": "C2/c", "share_of_atoms": 0.325, "formation_energy_eV_per_atom": -2.414, "structure_is_from": "the Materials Project"}, {"formula": "Sc2O3", "space_group": "Ia-3", "share_of_atoms": 0.125, "formation_energy_eV_per_atom": -3.857, "structure_is_from": "the Materials Project"}], "energy_above_that_mixture_meV_per_atom": -47}, "structure": {"cell": {"a": 12.572}, "sites": [["Na", "24c", 0.125, 0, 0.25], ["Sc", "16a", 0, 0, 0], ["V", "24d", 0.375, 0, 0.25], ["O", "96h", 0.041, 0.0487, 0.6543]], "relaxed_in": "r²SCAN", "before_relaxation": {"source": "a calculated one from the Materials Project", "space_group": "Ia-3d", "cell": {"a": 12.784}, "sites": [["Na", "24c", 0.125, 0, 0.25], ["Sc", "16a", 0, 0, 0], ["V", "24d", 0.375, 0, 0.25], ["O", "96h", 0.0405, 0.0474, 0.6534]]}}, "notes_on_the_results": {"notes": ["Through its 8 O, Na shares edges with 4 Na, 4 Sc and 2 V, and corners with 4 V. Through its 6 O, Sc shares edges with 6 Na, and corners with 6 V. Through its 4 O, V shares edges with 2 Na, and corners with 4 Na and 4 Sc.", "The relaxed crystal is itself among the listed phases, one from the Materials Project, and the Materials Project or the COD lists a sample in its space group.", "No moments survive from a start with parallel spins.", "The band gap is direct, at Γ."]}, "run_times": {"relaxation_and_ground_state": ["The learned potential PET-OMat, first guess at the structure, which DFT may not use (80 atoms): 9 s on 4 vCPUs (Intel Xeon).", "r²SCAN single point, 2 runs (80 atoms): 16 s (4×4×4 k-mesh) and 22 s (3×3×3 k-mesh, spin-polarised) on 16 vCPUs (Intel Xeon).", "r²SCAN relaxation (80 atoms, 3×3×3 k-mesh, 5 steps): 11 s on 16 vCPUs (AMD EPYC).", "r²SCAN single point with band energies, 2 runs (80 atoms, 3×3×3 k-mesh): 13 s (bands at 8 k-points) and 13 s (bands at 2 k-points) on 16 vCPUs.", "Together these used 21 vCPU-minutes."]}}